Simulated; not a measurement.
{"formula": "Cu2CrSe4", "space_group": "P-42m", "property": "Raman spectrum", "method": {"name": "harmonic modes at Γ, from force constants by displacements in r²SCAN+rVV10, and Born charges and Raman tensors by perturbation theory in r²SCAN, with Placzek's formula for a powder's areas at 532 nm and 300 K, off resonance", "program": "The DFT code, with our own scripts for the modes, their symmetries and their areas", "known_error": "In our tests on 40 insulators, half of 110 measured Raman lines were met within 1.4%, and nine in ten within 7%."}, "notes": ["Strongest means of largest area. Widths aren't calculated, and a narrow line may stand taller.", "Only a few kinds of bond are examined in naming a mode's motion, so it may also stretch others.", "Polar modes are given at their transverse frequencies, with only the Raman area that is scattered within about 15 cm⁻¹ of those. Their longitudinal and oblique waves scatter at other frequencies, and are left out of the lines, the total and the shares.", "Copper's filled 3d levels lie too high in r²SCAN, which often makes the gap far too narrow, so the electrons' response may be several times too large.", "Stability away from Γ wasn't calculated.", "The remaining notes are on the crystal's structure and ground state.", "r²SCAN+rVV10 puts Cu's and Ag's filled d levels too high, so such a compound's gap is typically 0.6 to 1.1 eV too narrow, and can close."], "caution": "Some of these results are doubtful; see the notes after them.", "values": {"lines_allowed_by_symmetry": 11, "strongest_line_cm-1": null, "strongest_line_percent_of_area": null, "strongest_line_efficiency_1e-9_per_cm_per_sr": null, "total_efficiency_1e-9_per_cm_per_sr": null, "lines": [{"frequency_cm-1": 74, "symmetry": "E", "area_percent_of_strongest": null, "kinetic_energy_and_motion": "Se 70%, Cu 30%"}, {"frequency_cm-1": 111, "symmetry": "B2", "area_percent_of_strongest": null, "kinetic_energy_and_motion": "Se 85%"}, {"frequency_cm-1": 148, "symmetry": "A1", "area_percent_of_strongest": null, "kinetic_energy_and_motion": "Se 100%"}, {"frequency_cm-1": 156, "symmetry": "E", "area_percent_of_strongest": null, "kinetic_energy_and_motion": "Se 60%, Cu 38%"}, {"frequency_cm-1": 191, "symmetry": "E", "area_percent_of_strongest": null, "kinetic_energy_and_motion": "Cu 49%, Se 41%; stretches Cu–Se"}, {"frequency_cm-1": 203, "symmetry": "B1", "area_percent_of_strongest": null, "kinetic_energy_and_motion": "Se 100%; stretches Cu–Se"}, {"frequency_cm-1": 203, "symmetry": "B2", "area_percent_of_strongest": null, "kinetic_energy_and_motion": "Cu 69%, Se 21%; stretches Cu–Se"}, {"frequency_cm-1": 225, "symmetry": "E", "area_percent_of_strongest": null, "kinetic_energy_and_motion": "Cu 53%, Se 45%; stretches Cu–Se"}, {"frequency_cm-1": 250, "symmetry": "A1", "area_percent_of_strongest": null, "kinetic_energy_and_motion": "Se 100%"}, {"frequency_cm-1": 374, "symmetry": "B2", "area_percent_of_strongest": null, "kinetic_energy_and_motion": "Cr 67%, Se 30%; stretches Cr–Se"}, {"frequency_cm-1": 378, "symmetry": "E", "area_percent_of_strongest": null, "kinetic_energy_and_motion": "Cr 75%, Se 21%; stretches Cr–Se"}], "optical_modes_by_where_symmetry_allows_them": {"Raman": "2A1 + B1", "Raman and infrared": "3B2 + 5E", "neither Raman nor infrared": "2A2"}, "mean_electronic_permittivity": 9.44}, "structure": {"cell": {"a": 5.37, "c": 5.41}, "sites": [["Cu", "2e", 0.5, 0, 0], ["Cr", "1a", 0, 0, 0], ["Se", "4n", 0.2342, 0.2342, 0.258]], "relaxed_in": "r²SCAN+rVV10", "starting_structure": "a calculated one, made by putting other elements into a structure from the Materials Project or the Crystallography Open Database and relaxing it with the learned potential PET-OMat"}, "ground_state": {"method": "r²SCAN+rVV10", "program": "dft", "energy_above_hull_meV_per_atom": 152, "magnetic_order": "none"}, "notes_on_the_results": {"notes": ["In r²SCAN+rVV10 the crystal has almost no gap, so any laser would be in resonance.", "In r²SCAN+rVV10 the least direct gap is only 0.30 eV, under our limit of 0.7 eV, below which a response of third order depends strongly on the gap, and may not be converged. So the lines' areas are unsettled, and nothing that rests on them counts as a value.", "By the unsettled areas, the line of largest area, at 250 cm⁻¹ and of symmetry A1, has an efficiency of 14692 × 10⁻⁹ per cm and steradian, and 50% of the area of all the transverse lines. Together, they have 29455 × 10⁻⁹ per cm and steradian.", "In the vibration at 250 cm⁻¹, with the largest move of an atom taken as 0.1 Å, the first-order changes of length include +0.10 Å for Cr–Se (2.26 Å long) and +0.04 Å for Cu–Se (2.36 Å long).", "With a least direct gap of only 0.30 eV in r²SCAN+rVV10, the Raman strengths are rough, and in our test a gap of 1.2 eV gave ZnO the wrong strongest line. They grow fast as a gap narrows, so any error in the gap shows in them, and a laser of 2.33 eV that is near the real gap, or above it, gives other strengths, by resonance.", "The remaining notes are on the crystal's structure and ground state.", "Another structure of this formula, one built by analogy with a form of Cu₂WSe₄, in space group I-42m, lies 8 meV per atom below the crystal."]}, "run_times": {"this_property": ["r²SCAN+rVV10 finite-difference Γ-point phonons with their ground state (7 atoms, 250 k-points): 2.1 min on 16 vCPUs (Intel Xeon).", "r²SCAN DFPT permittivity and Born charges with their ground state (7 atoms, 250 k-points, 686-point k-mesh for the density and further k-points of its own for the field's response): 1.8 min on 4 vCPUs (Intel Xeon 6975P-C).", "r²SCAN DFPT Raman tensors and χ⁽²⁾ with their ground state (7 atoms, 5×5×5 k-mesh, 10×10×10 k-mesh for the density and further k-points of its own for the field's response): 4.2 min on 16 vCPUs (Intel Xeon).", "Together these used 1.8 vCPU-hours."]}}